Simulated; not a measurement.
{"formula": "La6RuIrPt2", "space_group": "R3", "property": "optical response and colour of a metal", "method": {"name": "r²SCAN", "program": "dft", "known_error": "In our tests on 21 metals, its reflectance near 633 nm missed the measured one by 4 percentage points in the median, but by 19 to 28 in copper, TiN and AuAl₂, and in an earlier test by 38 in VN."}, "notes": ["The spectrum is that of independent particles, without local fields or spin–orbit coupling. The free electrons' damping isn't calculated, but taken as 0.1 eV. The transitions between bands are smeared by 0.1 eV, and their lifetimes, which would smooth peaks and dips, are left out.", "A reflectance is a flat surface's at normal incidence, and the colour is that of its mirror reflection in daylight. They and ε are means over polarisations. The film is free-standing and has that mean ε, and the sunlight is AM1.5G. The sphere is far smaller than the wavelength, and a value for a range is a mean over photon energy.", "r²SCAN misplaces the f levels of La, so the transitions from or to them are unreliable.", "The lowest plasmon is taken as the first energy at which ε₁ rises through zero with an ε₂ under 2, or under 5 if that zero is sharp. The strongest peak of energy loss can lie far higher. Over 8 eV ε₁ often grazes zero, so the plasmon can be many eV wide, and another zero could have counted. Its energy hasn't been tested against measurement."], "values": {"unscreened_plasma_energy_of_free_electrons_eV": 2.14, "polarisation_of_plasmon_and_onset": "none, as they are those of the mean ε", "lowest_plasmon_eV": 10.93, "interband_onset_eV": null, "reflectance_percent": {"450 nm": 44, "550 nm": 49, "633 nm": 50, "650 nm": 51}, "permittivity_at_633_nm": {"ε1": 0.76, "ε2": 17}, "interband_ε2": {"0.5 eV": 51, "0.75 eV": 38, "1 eV": 32, "1.25 eV": 28, "1.5 eV": 22, "2 eV": 16, "3 eV": 12, "5 eV": 7.7}, "colour_CIELAB": {"L*": 75, "a*": -1, "b*": 4, "C*": 4}, "sunlight_absorbed_by_an_opaque_piece_percent": 47, "daylight_through_a_10_nm_film_percent": 28, "width_of_hyperbolic_range_eV": 0.0, "absorption_of_a_small_sphere_in_water_um2_per_um3": {"400 to 700 nm": 17, "700 to 1350 nm": 5.7}, "mean_interband_ε2_from_800_to_2500_nm": 33}, "structure": {"cell": {"a": 7.264, "c": 20.156}, "sites": [["La", "9b", -0.0026, 0.6508, 0], ["La", "9b", 0.0132, 0.3305, 0.8323], ["Ru", "3a", 0, 0, 0.7556], ["Ir", "3a", 0, 0, 0.2518], ["Pt", "3a", 0, 0, 0.0771], ["Pt", "3a", 0, 0, 0.5782]], "relaxed_in": "r²SCAN", "starting_structure": "a calculated one from the Alexandria database"}, "ground_state": {"method": "r²SCAN", "program": "dft", "energy_above_hull_meV_per_atom": 55, "magnetic_order": "none"}, "notes_on_the_results": {"notes": ["The free electrons' plasma energy is 2.14 eV (2.1 across c and 2.2 along c). The mean ε₁ first rises through zero at 0.52 eV, but with an ε₂ of 53 that is too damped to count as a plasmon. The lowest zero that is sharp, or has little loss, is the plasmon at 10.93 eV.", "The mean ε₂ of the transitions between bands is already over 1 at 0.3 eV, the lowest energy that is looked at, so no onset is given. A clear window, in which it stays under 1 just above the plasmon, is looked for only where the plasmon lies under 5 eV.", "At 633 nm, by axis, ε is 1.5 + 15i across c and −0.71 + 19i along c. Depending on the polarisation, it reflects 48% across c and 54% along c, a contrast of 6 points.", "The absorption of a small sphere of it in water has no strong, clear peak between 0.5 and 5 eV, but rises to 70 μm² per μm³ by 5 eV. The sphere's plasmon needs ε₁ near −3.5 and a small ε₂.", "From 1.21 eV to 3.35 eV, ε₁ is negative for one polarisation and positive for another, and that is the widest of several such stretches. But to count as hyperbolic it has to be larger in size than ε₂ in both, and no such range is 0.05 eV wide. Within that stretch it comes nearest at 2.74 eV, where ε is 2.4 + 12i across c and −2.7 + 13i along c."]}, "run_times": {"this_property": ["r²SCAN single point with independent-particle optics (10 atoms, 6×6×6 k-mesh, 243 bands, k·p interpolation between the k-points): 4.1 min on 4 vCPUs (AMD EPYC)."]}}